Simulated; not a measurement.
{"formula": "Pb2O(SeO4)", "space_group": "C2/m", "property": "dielectric response", "method": {"name": "r²SCAN perturbation theory, at 0 K", "program": "dft", "known_error": "In our tests of r²SCAN on salts of Pb or Bi, without spin–orbit coupling, the static permittivity was typically 17% from the measured one and up to 68% (12 crystals), and no electronic permittivity under 10 was compared with a measurement."}, "notes": ["The indices and the reflectance, at normal incidence, hold well below the gap and above the vibrations, and the polarisability is by Clausius and Mossotti's relation. A single permittivity is a mean over directions, and the single index and the reflectance follow from the mean electronic permittivity. The principal indices are listed lowest first, and the birefringence is their spread.", "Tensors have x along a and y in the plane of a and b, and a Born tensor is that of the atom at its site's listed position, with a row for each direction of the field. An element's sites are numbered in the structure's order.", "The listed frequencies are harmonic, at Γ and transverse, with each degenerate set given once. Stability away from Γ wasn't calculated.", "The remaining notes are on the crystal's structure and ground state.", "The gap in r²SCAN is typically 20 to 30% too narrow, by our tests."], "values": {"static_permittivity": 25.7, "electronic_permittivity": 4.09, "ionic_permittivity": 21.6, "refractive_index": 2.02, "principal_refractive_indices": [1.979, 2.007, 2.081], "birefringence": 0.101, "reflectance_below_the_gap": 0.114, "electronic_polarisability_Å3_per_formula_unit": 16.1, "static_permittivity_tensor": [[18.0, 0, -5.1], [0, 42.6, 0], [-5.1, 0, 16.6]], "electronic_permittivity_tensor": [[4.12, 0, -0.21], [0, 4.03, 0], [-0.21, 0, 4.13]], "born_charges_e": [{"site": "Pb1", "mean": 3.18, "tensor": [[3.0, 0, -0.41], [0, 3.55, 0], [-0.57, 0, 3.0]]}, {"site": "Pb2", "mean": 3.07, "tensor": [[3.33, 0, -0.02], [0, 3.03, 0], [-0.15, 0, 2.86]]}, {"site": "Se", "mean": 3.84, "tensor": [[3.75, 0, -0.53], [0, 3.35, 0], [0.39, 0, 4.43]]}, {"site": "O1", "mean": -2.61, "tensor": [[-2.05, 0, -0.01], [0, -3.18, 0], [-0.01, 0, -2.58]]}, {"site": "O2", "mean": -1.89, "tensor": [[-3.05, 0, -0.33], [0, -1.43, 0], [-0.46, 0, -1.2]]}, {"site": "O3", "mean": -1.88, "tensor": [[-1.21, 0, 0.15], [0, -1.34, 0], [0.12, 0, -3.08]]}, {"site": "O4", "mean": -1.86, "tensor": [[-1.88, -0.57, 0.57], [-0.45, -1.99, 0.23], [0.34, 0.31, -1.71]]}], "infrared_active_frequencies_cm-1": [43, 66, 71, 77, 80, 98, 101, 122, 123, 303, 307, 310, 368, 377, 387, 397, 410, 825, 827, 829, 844], "permittivity_that_each_adds": [11.3, 1.42, 0.65, 0.19, 1.96, 2.83, 0.03, 0.05, 0.38, 0.96, 0.26, 0.1, 0.39, 0.09, 0.3, 0.16, 0.12, 0.1, 0.03, 0.17, 0.11], "other_optical_frequencies_cm-1": [41, 49, 57, 64, 76, 80, 84, 97, 110, 113, 128, 148, 279, 319, 328, 342, 385, 386, 414, 483, 823, 829, 830, 837], "highest_polar_longitudinal_frequency_cm-1": 891}, "structure": {"cell": {"a": 14.093, "b": 5.75, "c": 7.21, "beta": 114.62}, "sites": [["Pb", "4i", 0.0186, 0, 0.2633], ["Pb", "4i", 0.3579, 0, 0.8894], ["Se", "4i", 0.3325, 0, 0.3405], ["O", "4g", 0, 0.2465, 0], ["O", "4i", 0.2091, 0, 0.3058], ["O", "4i", 0.4092, 0, 0.5871], ["O", "8j", 0.1458, 0.2686, 0.7718]], "relaxed_in": "r²SCAN", "starting_structure": "a calculated one from the Open Quantum Materials Database"}, "ground_state": {"method": "r²SCAN", "program": "dft", "energy_above_hull_meV_per_atom": 0, "magnetic_order": "none"}, "notes_on_the_results": {"notes": ["Of the 21.6 that the ions add to the mean permittivity, 11.3 comes from the vibration at 43 cm⁻¹ (kinetic energy 44% O, 33% Se and 23% Pb), 2.83 from that at 98 cm⁻¹ (45% Pb, 28% O and 27% Se) and 1.96 from that at 80 cm⁻¹ (41% O, 34% Pb and 25% Se). The polar vibrations' mean frequency, weighted by what each adds and taken over inverse squares, is 54 cm⁻¹.", "The lowest optical vibration's kinetic energy is 90% Pb, and the highest one's 82% O and 18% Se.", "The structure's symmetry forbids piezoelectricity."]}, "run_times": {"this_property": ["r²SCAN DFPT Γ-point phonons, permittivity and Born charges with their ground state (16 atoms, 48 k-points, further k-points of its own for the field's response): 43 s on 16 vCPUs (AMD EPYC).", "r²SCAN DFPT Γ-point phonons with their ground state (16 atoms, 135 k-points): 5 s on one H100 GPU.", "Together these used 11 vCPU-minutes and 5 s of an H100."]}}